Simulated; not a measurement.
{"formula": "Cr3Pt5", "space_group": "Cmmm", "property": "electric field gradients and quadrupole couplings", "method": {"name": "r²SCAN", "program": "dft", "known_error": "These runs use the DFT code's usual PAW data, as the ground state did."}, "notes": ["The gradients are for atoms at rest. Vzz is the tensor's principal value of largest size. A coupling is the size of eQVzz/h, for the isotope's tabulated quadrupole moment Q (Stone, IAEA, INDC(NDS)-0833, 2021). A site's number counts its element's sites in the structure's order.", "Spin–orbit coupling is left out, which can move the gradients at and beside Pt. In our tests it moved some heavy elements' by next to nothing, and Bi's in Bi₂Se₃ by over half.", "The gradients are those of the magnetic state, whose order, uneven filling of the orbitals or slight distortion can give a site a gradient or an asymmetry that the structure's symmetry forbids. Where it makes a site's atoms differ, the largest is given. An NQR line leaves out the hyperfine field of that order, which would split it.", "The remaining notes are on the crystal's structure and ground state.", "r²SCAN can give a metal moments that are too large, or that the real one lacks, and can choose the wrong order.", "r²SCAN's large moments on Cr made several metals' volumes over 5% too large in our tests."], "caution": "Some of these results are doubtful; see the notes after them.", "structure": {"cell": {"a": 7.766, "b": 7.704, "c": 3.902}, "sites": [["Cr", "2a", 0, 0, 0], ["Cr", "4h", 0.2548, 0, 0.5], ["Pt", "2b", 0.5, 0, 0], ["Pt", "4e", 0.25, 0.25, 0], ["Pt", "4j", 0, 0.2399, 0.5]], "relaxed_in": "r²SCAN", "starting_structure": "a calculated one from the Alexandria database"}, "values": {"sites": {"Cr1": {"Vzz_1e21_V_per_m2": -0.89, "asymmetry": 0.53, "isotope": "53Cr", "quadrupole_coupling_size_MHz": 3.24, "highest_NQR_line_MHz": 1.69}, "Cr2": {"Vzz_1e21_V_per_m2": 1.57, "asymmetry": 0.14, "isotope": "53Cr", "quadrupole_coupling_size_MHz": 5.68, "highest_NQR_line_MHz": 2.85}, "Pt1": {"Vzz_1e21_V_per_m2": 3.44, "asymmetry": 0.88, "Vzz_axis": "along c"}, "Pt2": {"Vzz_1e21_V_per_m2": -5.49, "asymmetry": 0.8, "Vzz_axis": "towards a neighbouring Pt"}, "Pt3": {"Vzz_1e21_V_per_m2": -3.62, "asymmetry": 0.16, "Vzz_axis": "along c"}}}, "ground_state": {"method": "r²SCAN", "program": "dft", "energy_above_hull_meV_per_atom": null, "magnetic_order": "ferrimagnetic"}, "notes_on_the_results": {"notes": ["By Löwdin's projections in the DFT code, Pt1's d orbitals hold 8.99 electrons, and dxy + dx²−y² − (dxz + dyz)/2 − dz² is −0.08, with z along the axis of Vzz; Pt2's d orbitals hold 8.93 electrons, and dxy + dx²−y² − (dxz + dyz)/2 − dz² is +0.03, with z along the axis of Vzz; Pt3's d orbitals hold 8.95 electrons, and dxy + dx²−y² − (dxz + dyz)/2 − dz² is +0.03, with z along the axis of Vzz. These counts move charge from anions to cations, so they compare only between sites with like neighbours, and to about 0.03 electron. A positive imbalance makes Vzz more positive, but uneven p orbitals, which aren't counted, often outweigh it.", "The gradient at Pt1, Pt2 and Pt3 is what is left of large parts that cancel.", "At Cr1 and Cr2, a coarser mesh of k-points may change the gradient by up to a quarter, or by 0.04 × 10²¹ V/m² where it is small.", "We haven't compared a gradient at Pt1, Pt2 and Pt3 with measurement, so the known error doesn't cover it.", "Where the asymmetry is near 1, Vzz's sign and axis say little.", "The remaining notes are on the crystal's structure and ground state.", "We don't give the energy above the hull, which is in doubt."]}, "run_times": {"this_property": ["r²SCAN single point with electric field gradients (8 atoms, 3,388 k-points, spin-polarised): 1.9 min on 16 vCPUs (Intel Xeon).", "r²SCAN single point with electric field gradients on a coarser k-mesh as a check (8 atoms, 1,584 k-points, spin-polarised): 42 s on 16 vCPUs (Intel Xeon).", "r²SCAN single point (8 atoms, 800 k-points, spin-polarised): 35 s on 16 vCPUs (AMD EPYC).", "Together these used 51 vCPU-minutes."]}}